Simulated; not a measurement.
{"formula": "YMo2", "space_group": "Fd-3m", "property": "relaxed structure and formation energy", "method": {"name": "r²SCAN", "program": "dft", "known_error": "On alloys and other crystals with few anions or none in our tests, it missed measured formation enthalpies by 0.05 eV per atom and volumes by 1.5% on average. Its competing phases and elements may have used any of our builds. Put on one zero, their energies agreed within 0.13 meV per atom in nine of ten, but about one magnetic run in fifty ended in another state."}, "notes": ["A learned potential took the relaxation's first steps, and DFT finished it. No distortion of lower symmetry was looked for, except any that an order of spins or orbitals brings, so the crystal may be unstable against one.", "The hull is built from a list of measured and predicted phases of these elements, in the same method. Most of those were relaxed by a learned potential and then loosely by DFT, which in a few left the potential's cell as it was.", "In our tests the cohesive energies of 22 transition metals missed by 0.4 eV per atom on average, and a compound carries its elements' errors in proportion.", "The states at the Fermi level are averaged over about 0.1 eV.", "The formation energy is relative to hcp Y (ferromagnetic in r²SCAN, unlike the real metal; the moments lower that metal by about 40 meV per Y atom) and bcc Mo.", "Our list of phases has no other structure of this formula, so none was compared."], "structure": {"origin_choice": 2, "cell": {"a": 7.798}, "sites": [["Y", "8a", 0.125, 0.125, 0.125], ["Mo", "16d", 0.5, 0.5, 0.5]], "relaxed_in": "r²SCAN", "before_relaxation": {"source": "a calculated one from the Open Quantum Materials Database", "space_group": "Fd-3m", "origin_choice": 2, "cell": {"a": 7.81}, "sites": [["Y", "8a", 0.125, 0.125, 0.125], ["Mo", "16d", 0.5, 0.5, 0.5]]}}, "values": {"formation_energy_eV_per_atom": 0.157, "energy_above_hull_meV_per_atom": 157, "cohesive_energy_eV_per_atom": 4.97, "band_gap_eV": 0.0, "states_at_fermi_level_per_eV_per_atom": 0.99, "unenhanced_sommerfeld_coefficient_mJ_per_K2_per_mol_of_atoms": 2.34, "density_g_per_cm3": 7.87, "volume_Å3_per_atom": 19.76, "magnetic_order": "none", "dimensions_of_bonding": 3, "is_polar": false, "nearest_neighbours_Å": {"Mo–Mo": 2.76, "Y–Mo": 3.23}, "neighbours": {"Y": "12 Mo at 3.23 Å and 4 Y at 3.38 Å", "Mo": "6 Mo at 2.76 Å and 6 Y at 3.23 Å [icosahedron]"}, "lowest_mixture_of_other_formulas": [{"formula": "Mo", "share_of_atoms": 0.667}, {"formula": "Y", "share_of_atoms": 0.333}], "energy_above_that_mixture_meV_per_atom": 157}, "notes_on_the_results": {"notes": ["No lower state came from starting with parallel or opposed spins."]}, "run_times": {"relaxation_and_ground_state": ["The learned potential PET-MAD, first guess at the structure, which DFT may not use (6 atoms): 8 s on 4 vCPUs (AMD EPYC).", "r²SCAN single point, 16 runs: from 6 s (6 atoms, 7×7×7 k-mesh, light settings) to 58 s (12 atoms, 216 k-points, spin-polarised, light settings) on 4 vCPUs (Intel Xeon), summing to 4.7 min.", "r²SCAN single point (12 atoms, 256 k-points, spin-polarised, light settings): 22 s on 16 vCPUs (Intel Xeon).", "r²SCAN relaxation (6 atoms, 7×7×7 k-mesh, 4 steps): 8 s on 4 vCPUs (Intel Xeon).", "r²SCAN single point with band energies (6 atoms, 7×7×7 k-mesh, bands at 72 k-points): 10 s on 4 vCPUs (Intel Xeon).", "Together these used 26 vCPU-minutes."]}}